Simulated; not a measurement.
{"property": "migration barrier, by several methods", "host": "ZrSiO4", "host_structure": "zircon-type", "defect": "interstitial Cl", "charge": -1, "unpaired_electrons": 0, "definition": "The highest point of the lowest path that was found on which the guest can travel without end in at least one direction, counted from the defect's lowest form (a form is a relaxed local minimum), at a fixed charge and spin. As for diffusion in equilibrium, the path needn't pass through that form, though a guest that starts there has to get out of it first. The guest may take a host atom's site while that atom stays beside it (within 3.3 Å for the lowest form, unless the path has a lower one, and about 4.7 Å on the way, or 0.3 Å more in the larger cell). It leaves out the energy to form the defect, and any trapping at others. That path is r²SCAN's, for travel along [0 0 1]. A rough first look in r²SCAN tried the charges +1 and −1. This one was taken as the lowest of those over part of the gap. It needn't be the stable one at a given Fermi level.", "in_every_method": "The structures are r²SCAN's, in fixed supercells on the host's r²SCAN lattice, and the other methods' values are at those. A method shares the doubts of those that it builds on. There is no zero-point, thermal or spin–orbit term, and the two functionals have no added dispersion term. The values are for supercells with no spin polarisation, and a state with opposite moments on two parts of the defect can be lower. A charged cell has a uniform background, and no correction, which would nearly cancel in a barrier.", "check_against_measurements": "The only measured barriers of interstitials in oxides were of H, Li and He in TiO₂, SnO₂ and In₂O₃. The methods agreed far better with each other than with those. The search can miss a lower form or path, which no later method would mend, and a measured barrier can include trapping or be along a harder direction.", "methods": [{"method": "r²SCAN", "program": "dft", "how": "Plane-wave PAW DFT, on the host's r²SCAN lattice, with the supercell fixed and all atoms free. Forms were relaxed from many starts and joined by climbing-image elastic bands, in r²SCAN at 420 eV, in 96 sites with one mean-value k-point. The search then went on from its low forms and hops in 324 sites with the Γ point. In all it took 106 relaxations and 68 bands in r²SCAN. r²SCAN's barrier is from single points on the deciding structures, at 520 eV with one mean-value k-point. Those runs were made earlier, and aren't among the times below.", "known_error": "It missed 5 measured barriers in oxides by 0.42 eV on average (at worst 1.16 too low).", "doubts": ["Some of these results are doubtful; see the notes after them."], "barrier_eV": 0.06, "notes_on_the_results": {"doubts": ["In r²SCAN a form with the displaced host atom further from the guest, or the host further rearranged, lies up to 0.5 eV below the lowest compact form. It isn't the zero here, so the barrier may be too low by that much, or the defect may break up before it travels."]}}, {"method": "HSE06", "program": "dft", "how": "r²SCAN's value, plus the change from r²SCAN to HSE06 in self-consistent single points, in 96 sites at 520 eV with one mean-value k-point.", "known_error": "It missed 5 measured barriers in oxides by 0.44 eV on average (at worst 1.17 too low).", "barrier_eV": 0.07}, {"method": "RPA+ on r²SCAN's orbitals", "program": "dft", "how": "r²SCAN's value, plus the change from r²SCAN to exact exchange with random-phase correlation and a local short-range correction, evaluated once on r²SCAN's orbitals. That is for the whole cell of 96 sites at 500 eV, without the cores' correlation, at the one k-point (½, ½, 0).", "known_error": "It missed 5 measured barriers in oxides by 0.47 eV on average (at worst 1.16 too low). Another k-point moved its change by up to 0.24 eV in a test with a small gap, and by 0.03 or less in four others.", "barrier_eV": 0.05, "each_run_with_its_scf": ["19.2 minutes on 32 vCPUs, with 21 GiB", "21.9 minutes on 32 vCPUs, with 21 GiB"]}, {"method": "RPA+ on HSE06's orbitals", "program": "dft", "how": "HSE06's value, plus the change from HSE06 to exact exchange with random-phase correlation and a local short-range correction, evaluated once on HSE06's orbitals. That is for the whole cell of 96 sites at 500 eV, without the cores' correlation, at the one k-point (½, ½, 0).", "known_error": "It missed 5 measured barriers in oxides by 0.47 eV on average (at worst 1.16 too low). Other k-points moved its change by up to 0.05 eV in five hops in Si and Ge.", "barrier_eV": 0.06, "each_run_with_its_scf": ["27.0 minutes on 32 vCPUs, with 33 GiB", "26.1 minutes on 32 vCPUs, with 33 GiB"]}, {"method": "CCSD(T) embedded in RPA+", "program": "dft", "how": "The value in RPA+ on HSE06's orbitals, plus the change when coupled cluster with singles, doubles and perturbative triples replaces it for 64 electrons on and around 1 Cl, 1 Si, 5 O and 2 Zr, in the same cell and at the same k-point. It keeps about 8 to 11 virtual natural orbitals for each occupied one, with an MP2 correction for more. The rest of the crystal stays in RPA+.", "known_error": "It missed 5 measured barriers in oxides by 0.46 eV on average (at worst 1.13 too low). A larger region or more virtual orbitals moved it by up to 0.03 eV in five simple closed-shell hops.", "barrier_eV": 0.04, "each_run_with_its_scf_and_rpa": ["67.2 minutes on 32 vCPUs, with 42 GiB", "60.5 minutes on 32 vCPUs, with 42 GiB"]}], "warnings_in_those_runs": {"correlation_precision": "With these settings, the correlated method runs partly below double precision."}, "structures": {"about": "r²SCAN's places in the smaller cell, in Å, of the atoms near the change, at the minimum and then at the saddle, where like atoms are paired by nearness. The saddle needn't lie beside the minimum, so the arrows needn't show a single hop, and an atom's periodic image may be nearer to the guest than the place that is shown. A star marks CCSD(T)'s region.", "unit_cell_ang": [[6.624, 0.0, 0.0], [0.0, 6.624, 0.0], [0.0, 0.0, 5.988]], "supercell_ang": [[-6.624, 6.624, 5.988], [6.624, -6.624, 5.988], [6.624, 6.624, -5.988]], "atoms": ["Cl* 0.00 0.00 0.00 → -0.14 0.17 -0.26", "Si* 1.46 1.74 -0.24 → 1.46 1.77 -0.26", "O* 2.03 0.70 0.95 → 1.90 0.65 0.94", "O* 0.26 2.04 -1.41 → 0.34 2.22 -1.46", "O* 0.16 -2.27 -0.81 → 0.18 -2.20 -0.76", "O* -2.40 0.55 0.17 → -2.51 0.49 0.25", "Zr* 1.42 -1.65 1.23 → 1.39 -1.60 1.22", "Zr* -1.91 -1.64 -0.26 → -1.94 -1.63 -0.26", "O* -0.71 -1.84 1.70 → -0.71 -1.71 1.68", "O -1.90 -0.38 -2.18 → -2.02 -0.40 -2.19", "Zr -1.94 1.73 -1.75 → -1.91 1.70 -1.73", "Si 1.35 -1.74 -1.76 → 1.36 -1.71 -1.76", "Si -2.00 1.70 1.24 → -2.02 1.67 1.25", "O -0.73 1.65 2.27 → -0.74 1.61 2.27", "O 1.28 -0.45 -2.77 → 1.30 -0.43 -2.78", "O 2.57 -1.61 -0.68 → 2.57 -1.58 -0.68", "O -1.90 2.93 0.17 → -1.89 2.88 0.17"]}, "run_times": ["r²SCAN single point, in the DFT code, 2 runs (97 atoms): 10 s each on 16 vCPUs (AMD EPYC).", "HSE06 single point, in the DFT code, 2 runs (97 atoms): 44 s each on 16 vCPUs (AMD EPYC).", "RPA+ single point on r²SCAN's orbitals, in the DFT code, 2 runs (97 atoms): 1,155 to 1,317 s each on 32 vCPUs (AMD EPYC).", "RPA+ single point on HSE06's orbitals, in the DFT code, 2 runs (97 atoms): 1,567 to 1,624 s each on 32 vCPUs (AMD EPYC).", "CCSD(T) within RPA+ single point on HSE06's orbitals, in the DFT code, 2 runs (97 atoms): 3,634 to 4,035 s each on 32 vCPUs (AMD EPYC)."]}